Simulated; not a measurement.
{"formula": "NbRuRhGe", "space_group": "I-4m2", "property": "optical response and colour of a metal", "method": {"name": "r²SCAN", "program": "dft", "known_error": "In our tests on 21 metals, its reflectance near 633 nm missed the measured one by 4 percentage points in the median, but by 19 to 28 in copper, TiN and AuAl₂, and in an earlier test by 38 in VN."}, "notes": ["The spectrum is that of independent particles, without local fields or spin–orbit coupling. The free electrons' damping isn't calculated, but taken as 0.1 eV. The transitions between bands are smeared by 0.1 eV, and their lifetimes, which would smooth peaks and dips, are left out.", "A reflectance is a flat surface's at normal incidence, and the colour is that of its mirror reflection in daylight. They and ε are means over polarisations. The film is free-standing and has that mean ε, and the sunlight is AM1.5G. The sphere is far smaller than the wavelength, and a value for a range is a mean over photon energy. The dip is the lowest clear local minimum from 390 to 750 nm, and its place is only rough.", "The lowest plasmon is taken as the first energy at which ε₁ rises through zero with an ε₂ under 2, or under 5 if that zero is sharp. The strongest peak of energy loss can lie far higher. Over 8 eV ε₁ often grazes zero, so the plasmon can be many eV wide, and another zero could have counted. Its energy hasn't been tested against measurement."], "structure": {"cell": {"a": 4.012, "c": 7.319}, "sites": [["Nb", "2a", 0, 0, 0], ["Ru", "2c", 0, 0.5, 0.25], ["Rh", "2d", 0, 0.5, 0.75], ["Ge", "2b", 0, 0, 0.5]], "relaxed_in": "r²SCAN", "starting_structure": "a calculated one from the Alexandria database"}, "values": {"unscreened_plasma_energy_of_free_electrons_eV": 2.96, "least_unscreened_plasma_energy_over_polarisations_eV": 2.33, "polarisation_of_plasmon_and_onset": "along c", "lowest_plasmon_eV": 22.06, "interband_onset_eV": null, "reflectance_percent": {"450 nm": 57, "550 nm": 54, "633 nm": 55, "650 nm": 55}, "permittivity_at_633_nm": {"ε1": 15, "ε2": 28}, "dip_in_reflectance": {"wavelength_nm": 550, "reflectance_percent": 54}, "interband_ε2": {"0.5 eV": 48, "0.75 eV": 38, "1 eV": 26, "1.25 eV": 25, "1.5 eV": 32, "2 eV": 28, "3 eV": 28, "5 eV": 12}, "colour_CIELAB": {"L*": 79, "a*": 1, "b*": -3, "C*": 3}, "sunlight_absorbed_by_an_opaque_piece_percent": 44, "daylight_through_a_10_nm_film_percent": 15, "width_of_hyperbolic_range_eV": 0.0, "absorption_of_a_small_sphere_in_water_um2_per_um3": {"400 to 700 nm": 7.2, "700 to 1350 nm": 2.9}, "mean_interband_ε2_from_800_to_2500_nm": 33}, "ground_state": {"method": "r²SCAN", "program": "dft", "energy_above_hull_meV_per_atom": 53, "magnetic_order": "none"}, "notes_on_the_results": {"notes": ["The free electrons' plasma energy is 2.96 eV (2.3 across c and 3.9 along c). The plasmon is given for light polarised along c, where the crystal conducts best. That polarisation's ε₁ first rises through zero at 0.34 eV, but with an ε₂ of 78 that is too damped to count as a plasmon. The lowest zero that is sharp, or has little loss, is the plasmon at 22.06 eV.", "Up to 8 eV, the mean ε₂ of the transitions between bands has local peaks of 48 at 0.6 eV and 32 at 1.5 eV. For light polarised along c, the ε₂ of the transitions between bands is already over 1 at 0.3 eV, the lowest energy that is looked at, so no onset is given. A clear window, in which it stays under 1 just above the plasmon, is looked for only where the plasmon lies under 5 eV.", "The absorption of a small sphere of it in water has no strong, clear peak between 0.5 and 5 eV, but rises to 44 μm² per μm³ by 5 eV. The sphere's plasmon needs ε₁ near −3.5 and a small ε₂.", "From 0.58 eV to 1.01 eV, ε₁ is negative for one polarisation and positive for another, and that is the widest of several such stretches. But to count as hyperbolic it has to be larger in size than ε₂ in both, and no such range is 0.05 eV wide. Within that stretch it comes nearest at 0.80 eV, where ε is 26 + 27i across c and −11 + 56i along c."]}, "run_times": {"this_property": ["r²SCAN single point with independent-particle optics (4 atoms, 972 k-points, 486-point k-mesh for the optics, 65 bands, k·p interpolation between the k-points): 42 s on 4 vCPUs (AMD EPYC)."]}}